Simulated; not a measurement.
{"formula": "La5Ru2In", "space_group": "I4/mcm", "property": "plasma frequency and Fermi velocity", "method": {"name": "r²SCAN", "program": "The DFT code and BoltzTraP2 26.3.1", "known_error": "In our tests on 28 metals, its plasma frequencies missed the measured ones by 13% in the median and were mostly too high, most of all in the magnets Fe and FeSn, at 1.7 and 2.6 times the measured."}, "notes": ["BoltzTraP2 interpolated the bands from 301 irreducible k-points. The sums over the Fermi surface are at 300 K, without spin–orbit coupling. The plasma frequency is Drude's, unscreened. All electrons are taken to have one mean free path λ, which isn't calculated. Correlations that make electrons heavier are left out."], "structure": {"cell": {"a": 7.992, "c": 14.648}, "sites": [["La", "4c", 0, 0, 0], ["La", "16l", 0.1656, 0.6656, 0.1274], ["Ru", "8h", 0.3569, 0.8569, 0], ["In", "4a", 0, 0, 0.25]], "relaxed_in": "r²SCAN", "starting_structure": "a calculated one from the Alexandria database"}, "values": {"plasma_frequency_eV": 2.26, "rms_fermi_velocity_1e5_m_per_s": 2.47, "resistivity_times_mean_free_path_1e-16_ohm_m2": 25.9, "lowest_plasma_frequency_eV": 1.91, "highest_plasma_frequency_eV": 2.42, "resistivity_times_mean_free_path_along_best_axis_1e-16_ohm_m2": 22.6, "resistivity_times_mean_free_path_along_worst_axis_1e-16_ohm_m2": 36.4}, "ground_state": {"method": "r²SCAN", "program": "dft", "energy_above_hull_meV_per_atom": 38, "magnetic_order": "none"}, "notes_on_the_results": {"notes": ["The plasma frequency is 2.42 eV in the ab plane and 1.91 along c, with a root mean square of 2.26. On their own k-mesh, these sums have 0.94 states per eV and atom at the Fermi level.", "The resistivity times λ is 22.6 × 10⁻¹⁶ Ω m² in the ab plane and 36.4 along c, with a harmonic mean of 25.9."]}, "run_times": {"this_property": ["r²SCAN single point with band energies, 7 runs (16 atoms, 5×5×5 k-mesh): from 17 s (bands at 27 k-points) to 64 s (bands at 320 k-points) on 16 vCPUs (AMD EPYC), summing to 5.0 min.", "BoltzTraP2, band interpolation and Boltzmann transport, 4 runs (16 atoms): from 2 s (10 bands, 148 irreducible k-points) to 4 s (10 bands, 301 irreducible k-points) on 4 vCPUs (AMD EPYC), summing to 12 s.", "Together these used 81 vCPU-minutes."]}}